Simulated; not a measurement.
{"title": "On HfF₄(100), one Hf atom takes 3 NH₂ in exchange for the surface's halide", "sort": "ligand exchange", "process": "A model of a step in thermal atomic layer etching. Materials and reagents are varied systematically, so this pair needn't be a known or workable etch.", "surface": "HfF₄(100). The reacting atom is one of the top Hf atoms, chosen for its low coordination. It starts with 6 F as neighbours, of which 1 F is terminal.", "notation": "Each energy is that of its equation's right side less the left, so it's negative where energy is released. What isn't in square brackets is a gas.", "series": [{"series": "On fluorides and fluorinated surfaces, a metal atom takes 3 NH₂ in exchange for the surface's halide", "what_changes": "the surface", "here": "HfF₄(100)"}, {"series": "On HfF₄(100), one Hf atom takes 3 of an anionic ligand in exchange for the surface's halide", "what_changes": "the ligand", "here": "NH₂"}, {"series": "On HfF₄(100), one Hf atom takes one NH₂ after another", "what_changes": "their number", "here": 3}], "method": {"slab": "The slab was cut from the crystal, at r²SCAN+rVV10's lattice, as a stoichiometric and nonpolar one whose ending the learned potential PET-MAD chose. Both its sides were relaxed in r²SCAN+rVV10 before its lowest atoms were held. For this record DFT relaxed all but the 54 held atoms of the slab's 160 (Hf₃₂F₁₂₈), in a periodic cell of 12.51 by 12.51 Å at 104° (1.52 nm²) that is 32.5 Å high.", "dft": "Plane-wave PAW DFT in our DFT code, with a cutoff of 570 eV (around which the plane waves fade out), the Γ point alone, Gaussian smearing of 0.02 eV and a dipole correction. Each gas is one molecule in a box, at the same cutoff. Structures were converged on r²SCAN+rVV10's own forces, to 0.03 eV/Å unless a doubt says otherwise, by our optimiser, in which a learned potential only chooses the next point. Each energy is then a single point with a search for lower electronic states, magnetic ones included. The values in HSE06-D3(BJ), rev-vdW-DF2, RPBE and ωB97M-V are such single points on r²SCAN+rVV10's structures, and not those methods' own minima or saddles. RPBE has no dispersion term, so can put a state that dispersion binds, as it does a large adsorbed molecule, far too high.", "search": "Each changed surface was searched with the potential PET-MAD-S 1.6, learned from r²SCAN without spin, with D3(BJ) added, in 432 to 480 relaxations from random starts, short hot dynamics, ligands placed anew and hops of anions. Only forms in which every ligand is whole and bonded to the reacting atom, and no other metal atom has moved by over 1.6 Å, were counted. Those counts include a deeper search, from new starts and with more moves of anions, for the surface with 2 NH₂ on its Hf atom and 2 F fewer, the surface with 3 NH₂ on its Hf atom and 3 F fewer and the surface without its Hf atom and 4 F. For the surface with 2 NH₂ on its Hf atom and 2 F fewer, DFT also relaxed a form that was found from another start, or on the matching slab of Zr. The vacancy was also searched without the limit on moves, which gained 0.1 eV at most. Molecules' shapes and spins were searched with the learned potential OrbMol-v2. DFT relaxed the lowest one or few of each, and its own lowest is given. A lower form may exist.", "crystal": "The bulk crystal is HfF₄ in the space group C2/c, relaxed in r²SCAN+rVV10, with a 3×3×4 mesh of k-points."}, "known_errors": ["This sort missed our check against the temperatures at which chlorosilanes and TiCl₄ begin to etch fluoride powders, which tests only an order. Over 17 cases, the energy of an atom's whole removal from one flat face in r²SCAN+rVV10 put 28 of 38 like pairs (74%) in the measured order, where the mark was 75% and chance gives 50%. Those cases rest on seven slabs, and no other ligand or sort of surface was tested.", "A search with twice the effort and another seed led DFT to a form of one of the changed surfaces over 0.1 eV lower in 11 of 46 repeated cases (by up to 1.33 eV). Those repeats were made without any deeper search. On halides, slabs with 1.5 to 2.1 times the atoms changed 12 cases' energies by 0.076 eV on average (2.1% of their mean size), and by at most 0.22. VASP, on the same structures and where it found the same total moments, changed 26 cases' energies by 0.035 eV on average (1.3% of their mean size), and by at most 0.18. A finer k-mesh changed 24 cases' energies by 0.007 eV on average (0.2% of their mean size), and by at most 0.08.", "With two or more ligands on the atom, one search alone can miss a far lower form. ", "Molecules and crystals passed our check of the changes between like cases, against measured or tabulated enthalpies, which include the vibrations that these energies lack. r²SCAN+rVV10's mean errors, with their shares of the enthalpies' mean size, were 0.17 eV (5%) for 19 sublimations of halides, 0.10 eV (9%) for 13 gaseous dimers and adducts, 0.31 eV (33%) for 9 gas reactions that each exchange two to four F for Cl (half of it from InF₃ alone) and 0.33 eV (35%) for 4 reactions that form gaseous acetylacetonates. In the first two groups its values mostly lie above the enthalpies. On r²SCAN+rVV10's structures the four shares were 4, 8, 50 and 52% in HSE06-D3(BJ); 11, 10, 39 and 46% in rev-vdW-DF2; 43, 42, 41 and 53% in RPBE; 4, 5, 35 and 24% in ωB97M-V.", "Energies are electronic ones, extrapolated to no smearing, with no zero-point, thermal or entropy terms and no spin–orbit coupling. They hold for this slab and coverage, and the slab's size wasn't varied for this case.", "These are differences between minima. No barrier was calculated, nor any decomposition of the ligands, and each gas is the one written molecule, though some would condense or form larger ones."], "values": [{"quantity": "energy to take up the last ligand from its acid", "definition": "[the surface with 2 NH₂ on its Hf atom and 2 F fewer] + NH₃ → [the surface with 3 NH₂ on its Hf atom and 3 F fewer] + HF", "eV": {"r²SCAN+rVV10": 0.98, "HSE06-D3(BJ)": 0.9, "rev-vdW-DF2": 0.95, "RPBE": 1.11, "ωB97M-V": 0.92}, "agreement": "The 4 methods with dispersion agree on the sign, and span 0.08 eV, or 8% of r²SCAN+rVV10's value. RPBE, without dispersion, has the same sign as r²SCAN+rVV10."}, {"quantity": "energy for the atom to leave with its ligands", "definition": "[the surface with 3 NH₂ on its Hf atom and 3 F fewer] → [the surface without its Hf atom and 4 F] + HfF(NH₂)₃", "eV": {"r²SCAN+rVV10": 4.74, "HSE06-D3(BJ)": 4.41, "rev-vdW-DF2": 3.8, "RPBE": 1.61, "ωB97M-V": 4.8}, "agreement": "The 4 methods with dispersion agree on the sign, and span 1.00 eV, or 21% of r²SCAN+rVV10's value. RPBE, without dispersion, has the same sign as r²SCAN+rVV10."}, {"quantity": "energy for the atom to leave as its plain halide", "definition": "[the starting surface] → [the surface without its Hf atom and 4 F] + HfF₄", "eV": {"r²SCAN+rVV10": 3.65, "HSE06-D3(BJ)": 3.23, "rev-vdW-DF2": 2.69, "RPBE": 0.81, "ωB97M-V": 3.69}, "agreement": "The 4 methods with dispersion agree on the sign, and span 1.00 eV, or 27% of r²SCAN+rVV10's value. RPBE, without dispersion, has the same sign as r²SCAN+rVV10."}, {"quantity": "energy of the whole removal from this site", "definition": "[the starting surface] + 3 NH₃ → [the surface without its Hf atom and 4 F] + HfF(NH₂)₃ + 3 HF", "eV": {"r²SCAN+rVV10": 7.33, "HSE06-D3(BJ)": 6.67, "rev-vdW-DF2": 6.24, "RPBE": 4.47, "ωB97M-V": 7.21}, "agreement": "The 4 methods with dispersion agree on the sign, and span 1.09 eV, or 15% of r²SCAN+rVV10's value. RPBE, without dispersion, has the same sign as r²SCAN+rVV10."}, {"quantity": "energy of the whole removal from the bulk crystal", "definition": "[one Hf atom's share of the bulk crystal] + 3 NH₃ → HfF(NH₂)₃ + 3 HF", "eV": {"r²SCAN+rVV10": 6.41, "HSE06-D3(BJ)": 5.83, "rev-vdW-DF2": 5.52, "RPBE": 4.15, "ωB97M-V": 6.3}, "agreement": "The 4 methods with dispersion agree on the sign, and span 0.89 eV, or 14% of r²SCAN+rVV10's value. RPBE, without dispersion, has the same sign as r²SCAN+rVV10."}], "states": {"about": "All of these are r²SCAN+rVV10's, unless a key names another method. An atom's number is its place in the cell, and a bonded neighbour is any atom within about 1.3 times the sum of the covalent radii. A slab's gap and edges are those of the whole thin slab at its k-points, surface states and underside included, so they aren't the material's own. Where a molecule has no bound empty level, its LUMO is a state of its box. The dipole is the whole cell's, and is positive where its positive end is on top. Numbers differ from state to state. Positions are those of the reacting atom, its ligands and their bonded neighbours, or of the atoms around a vacancy, with the vacuum along +z.", "each": [{"state": "the starting surface", "formula": "Hf₃₂F₁₂₈", "bonded_neighbours_Å": {"Hf30": "F148 1.87, F128 2.01, F134 2.02, F117 2.02, F139 2.04, F109 2.11"}, "bonds_that_tie_it_to_the_surface_Å": {"Hf30": [2.01, 2.02, 2.02, 2.04, 2.11]}, "bader_charges_e": {"Hf30": 2.91}, "gap_eV": {"r²SCAN+rVV10": 6.05, "HSE06-D3(BJ)": 7.61}, "band_edges_from_the_vacuum_eV": {"r²SCAN+rVV10": {"highest_filled": -10.83, "lowest_empty": -4.78}, "HSE06-D3(BJ)": {"highest_filled": -11.99, "lowest_empty": -4.38}}, "dipole_e_Å": 0.0, "positions_Å": "Hf30 4.20 6.51 17.83; F109 5.38 6.00 16.17; F117 4.10 4.52 18.15; F128 5.95 7.34 18.35; F134 3.69 8.34 17.14; F139 2.76 6.08 16.46; F148 3.32 6.80 19.46"}, {"state": "the surface with 2 NH₂ on its Hf atom and 2 F fewer", "formula": "Hf₃₂N₂H₄F₁₂₆", "other_starts_relaxed_by_dft_lie_higher_by_eV": [0.06, 0.29, 0.29, 0.47], "bonded_neighbours_Å": {"Hf30": "F146 1.88, F137 2.06, F132 2.07, F109 2.11, N162 2.17, N159 2.19"}, "bonds_that_tie_it_to_the_surface_Å": {"Hf30": [2.06, 2.07, 2.11]}, "ligands'_bonds_to_metal_atoms_Å": ["NH₂: N159–Hf24 2.28, N159–Hf30 2.19", "NH₂: N162–Hf21 2.31, N162–Hf30 2.17"], "rise_from_its_starting_place_Å": 0.04, "bader_charges_e": {"Hf30": 2.81, "N159": -1.38, "N162": -1.35, "sum over the ligands": -1.14}, "gap_eV": {"r²SCAN+rVV10": 5.11, "HSE06-D3(BJ)": 6.39}, "dipole_e_Å": 0.42}, {"state": "the surface with 3 NH₂ on its Hf atom and 3 F fewer", "formula": "Hf₃₂N₃H₆F₁₂₅", "other_starts_relaxed_by_dft_lie_higher_by_eV": [0.24, 0.32, 0.42], "bonded_neighbours_Å": {"Hf30": "N158 2.00, N161 2.19, N164 2.20, F132 2.07, F137 2.07, F109 2.16"}, "bonds_that_tie_it_to_the_surface_Å": {"Hf30": [2.07, 2.07, 2.16]}, "ligands'_bonds_to_metal_atoms_Å": ["NH₂: N158–Hf30 2.00", "NH₂: N161–Hf21 2.29, N161–Hf30 2.19", "NH₂: N164–Hf24 2.27, N164–Hf30 2.20"], "rise_from_its_starting_place_Å": 0.04, "bader_charges_e": {"Hf30": 2.73, "N158": -1.34, "N161": -1.35, "N164": -1.37, "sum over the ligands": -1.68}, "gap_eV": {"r²SCAN+rVV10": 3.5, "HSE06-D3(BJ)": 4.61}, "band_edges_from_the_vacuum_eV": {"r²SCAN+rVV10": {"highest_filled": -7.53, "lowest_empty": -4.03}, "HSE06-D3(BJ)": {"highest_filled": -8.22, "lowest_empty": -3.61}}, "dipole_e_Å": 0.61, "positions_Å": "Hf21 7.60 8.75 17.87; Hf24 2.95 2.67 17.92; Hf30 4.15 6.50 17.87; F109 5.52 5.80 16.34; F132 3.78 8.40 17.16; F137 2.92 6.08 16.27; N158 2.81 6.88 19.30; H159 2.46 7.81 19.48; H160 2.27 6.23 19.86; N161 6.02 7.31 18.68; H162 5.79 7.78 19.56; H163 6.60 6.51 18.98; N164 4.20 4.43 18.61; H165 5.14 4.04 18.67; H166 3.89 4.51 19.58"}, {"state": "NH₃", "formula": "NH₃", "bonded_neighbours_Å": {"H1": "N2 1.01"}, "bader_charges_e": {"H1": 0.35, "N2": -1.05}}, {"state": "HF", "formula": "HF", "bonded_neighbours_Å": {"H1": "F2 0.92"}, "bader_charges_e": {"H1": 0.72, "F2": -0.72}}, {"state": "the surface without its Hf atom and 4 F", "formula": "Hf₃₁F₁₂₄", "other_starts_relaxed_by_dft_lie_higher_by_eV": [0.05, 0.13, 0.31], "bonded_neighbours_Å": {"F136": "Hf30 1.91", "F115": "Hf24 1.88", "Hf21": "F126 1.88, F138 1.89, F108 2.01, F109 2.11, F125 2.13, F112 2.14", "Hf24": "F115 1.88, F140 1.89, F141 2.03, F116 2.07, F121 2.11, F130 2.13", "Hf29": "F143 1.86, F129 2.03, F123 2.05, F128 2.06, F127 2.06, F137 2.08", "Hf22": "F52 2.02, F50 2.03, F112 2.04, F53 2.04, F45 2.08, F118 2.08, F111 2.09", "F126": "Hf21 1.88", "Hf25": "F139 1.88, F131 1.91, F122 2.13, F141 2.14, F117 2.15, F114 2.16, F108 2.20"}, "gap_eV": {"r²SCAN+rVV10": 5.8, "HSE06-D3(BJ)": 7.39}, "dipole_e_Å": -0.1, "positions_Å": "Hf21 -1.84 -3.47 17.81; Hf22 -2.16 -6.42 15.01; Hf24 2.93 2.53 17.92; Hf25 -0.41 0.39 17.89; Hf29 2.57 10.26 16.90; F115 2.97 4.06 19.01; F126 -1.27 -4.56 19.22; F136 2.88 6.15 16.21"}, {"state": "HfF(NH₂)₃", "formula": "HfN₃H₆F", "bonded_neighbours_Å": {"Hf1": "F2 1.91, N9 2.02, N3 2.02, N6 2.02"}, "bader_charges_e": {"Hf1": 2.56, "F2": -0.73, "N3": -1.36, "N6": -1.36, "N9": -1.36}, "homo_lumo_gap_eV": {"r²SCAN+rVV10": 5.5, "HSE06-D3(BJ)": 5.95}, "positions_Å": "Hf1 9.07 8.00 8.30; F2 10.05 6.49 7.66; N3 7.09 7.59 8.41; H4 6.69 6.73 8.75; H5 6.34 8.17 8.06; N6 9.68 8.56 10.14; H7 10.65 8.59 10.45; H8 9.09 8.75 10.94; N9 9.29 9.60 7.08; H10 9.29 9.56 6.07; H11 9.51 10.54 7.36"}, {"state": "HfF₄", "formula": "HfF₄", "bonded_neighbours_Å": {"Hf1": "F5 1.89, F2 1.89, F4 1.89, F3 1.89"}, "bader_charges_e": {"Hf1": 2.78, "F5": -0.69}}]}, "run_times": ["r²SCAN+rVV10 relaxation in our DFT code, with the learned potential PET-MAD choosing the steps, 18 runs (155 to 166 atoms): 59 to 227 s each on 16 vCPUs (AMD EPYC, Intel Xeon).", "r²SCAN+rVV10 single point in our DFT code, with a search for lower electronic states, 18 runs (155 to 166 atoms): 144 to 589 s each on 16 vCPUs (AMD EPYC, AMD EPYC 9755, Intel Xeon).", "search for low forms with the learned potential PET-MAD and D3(BJ), 7 runs (155 to 166 atoms): 1,663 to 5,680 s each on 16 vCPUs (AMD EPYC, Intel Xeon).", "search for low forms with the learned potential PET-MAD and D3(BJ), 3 runs (155 to 160 atoms): 2,916 to 3,122 s each on 32 vCPUs (AMD EPYC).", "rev-vdW-DF2 single point in our DFT code, with a search for lower electronic states, 5 runs (155 to 166 atoms): 68 to 311 s each on 16 vCPUs (AMD EPYC, Intel Xeon, Intel Xeon 6975P-C).", "RPBE single point in our DFT code, with a search for lower electronic states, 5 runs (155 to 166 atoms): 55 to 249 s each on 16 vCPUs (AMD EPYC, Intel Xeon, Intel Xeon 6975P-C).", "HSE06-D3(BJ) single point in our DFT code, with a search for lower electronic states, 2 runs (155 to 160 atoms): 26 to 29 s each on one H200.", "ωB97M-V single point in our DFT code, with a search for lower electronic states, 2 runs (155 to 160 atoms): 72 to 75 s each on one H200.", "HSE06-D3(BJ) single point in our DFT code, with a search for lower electronic states, 3 runs (155 to 166 atoms): 26 to 32 s each on one H100.", "ωB97M-V single point in our DFT code, with a search for lower electronic states, 3 runs (155 to 166 atoms): 77 to 83 s each on one H100.", "search for a molecule's low forms with the learned potential OrbMol-v2, 4 runs (2 to 11 atoms): 16 to 22 s each on 8 vCPUs (AMD EPYC, Intel Xeon).", "r²SCAN+rVV10 relaxation of a molecule in our DFT code, with the learned potential OrbMol-v2 choosing the steps, 4 runs (2 to 11 atoms): 12 to 88 s each on 16 vCPUs (AMD EPYC, Intel Xeon).", "r²SCAN+rVV10 single point of a molecule in our DFT code, with a search for lower electronic states, 4 runs (2 to 11 atoms): 32 to 81 s each on 8 vCPUs (AMD EPYC, Intel Xeon).", "rev-vdW-DF2 single point of a molecule in our DFT code, with a search for lower electronic states, 4 runs (2 to 11 atoms): 18 to 50 s each on 8 vCPUs (AMD EPYC, Intel Xeon).", "RPBE single point of a molecule in our DFT code, with a search for lower electronic states, 4 runs (2 to 11 atoms): 9 to 29 s each on 8 vCPUs (AMD EPYC, Intel Xeon).", "HSE06-D3(BJ) single point of a molecule in our DFT code, with a search for lower electronic states, 2 runs (2 to 4 atoms): 19 to 54 s each on 8 vCPUs (AMD EPYC, Intel Xeon).", "ωB97M-V single point of a molecule in our DFT code, with a search for lower electronic states, 2 runs (2 to 4 atoms): 66 to 191 s each on 8 vCPUs (AMD EPYC, Intel Xeon).", "HSE06-D3(BJ) single point of a molecule in our DFT code, with a search for lower electronic states (11 atoms): 13 s on one H100.", "ωB97M-V single point of a molecule in our DFT code, with a search for lower electronic states, 2 runs (5 to 11 atoms): 17 to 20 s each on one H100.", "HSE06-D3(BJ) single point of a molecule in our DFT code, with a search for lower electronic states (5 atoms): 11 s on one H200.", "r²SCAN+rVV10 single point of the bulk crystal in our DFT code, with a search for lower electronic states (30 atoms): 32 s on 16 vCPUs (AMD EPYC).", "rev-vdW-DF2 single point of the bulk crystal in our DFT code, with a search for lower electronic states (30 atoms): 13 s on 16 vCPUs (AMD EPYC).", "RPBE single point of the bulk crystal in our DFT code, with a search for lower electronic states (30 atoms): 12 s on 16 vCPUs (AMD EPYC).", "HSE06-D3(BJ) single point of the bulk crystal in our DFT code, with a search for lower electronic states (30 atoms): 26 s on one H200.", "ωB97M-V single point of the bulk crystal in our DFT code, with a search for lower electronic states (30 atoms): 43 s on one H200."]}